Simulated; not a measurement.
{"formula": "Ca2CuAlO5", "space_group": "Ima2", "property": "magnetic moments under pressure", "method": {"name": "r²SCAN, from cells of slightly less and more volume with the shape and atoms relaxed, at 0 K", "program": "dft", "known_error": "In our tests of r²SCAN on three strongly magnetic metals, the net moment's fall with pressure was within 12% of the measured one in two of them, but three times too small in YFe₂, and in 29 crystals whose d ln m/d ln V was 1 or more, another meta-GGA found no magnetic order in half, and typically differed by a factor of two in the rest."}, "notes": ["The remaining notes are on the crystal's structure and ground state.", "Without a U, r²SCAN can turn an insulating oxide or halide with moments into a metal.", "r²SCAN can give a metal moments that are too large, or that the real one lacks, and can choose the wrong order."], "structure": {"cell": {"a": 14.141, "b": 5.62, "c": 5.269}, "sites": [["Ca", "8c", 0.1068, 0.034, 0], ["Cu", "4a", 0, 0, 0.4895], ["Al", "4b", 0.25, 0.5813, 0.0393], ["O", "4b", 0.25, 0.6431, 0.3729], ["O", "8c", 0.0156, 0.7456, 0.2426], ["O", "8c", 0.1451, 0.0692, 0.4675]], "relaxed_in": "r²SCAN", "starting_structure": "a calculated one from the Alexandria database"}, "values": {"log_moment_slope_with_log_volume": 0.02, "hydrostatic_bulk_modulus_GPa": 141}, "ground_state": {"method": "r²SCAN", "program": "dft", "energy_above_hull_meV_per_atom": 45, "magnetic_order": "antiferromagnetic"}, "notes_on_the_results": {"notes": ["With 2% less and more volume (steps of 0.02 in ln V), and the shape and atoms relaxed, in the same magnetic order, the pressure changes by +2.95 and −2.69 GPa, which is a bulk modulus of 141 GPa. Each 1% of volume changes a by 0.39%, b by 0.26% and c by 0.36%.", "The integral of the spin density's size, which is 0.14 μB per atom, changes by −0.06% when squeezed and by +0.01% when stretched, so d ln m/d ln V is 0.02."]}, "run_times": {"this_property": ["r²SCAN relaxation in a fixed cell, 8 runs (18 atoms, 200 k-points, spin-polarised): from 32 s (2 steps) to 61 s (5 steps) on 16 vCPUs (AMD EPYC), summing to 5.5 min."]}}